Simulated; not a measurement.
{"formula": "Ba3In2As4", "space_group": "C2/c", "property": "electronic permittivity and Born charges", "method": {"name": "HSE06 perturbation theory, with the ions held, on the structure from r²SCAN+rVV10", "program": "dft", "known_error": "In our tests of HSE06 on 19 crystals without moments, the electronic permittivity was typically 2% from the measured one, and at worst 35% too low."}, "notes": ["The structure's stability wasn't tested in HSE06.", "The remaining notes are on the crystal's structure and ground state.", "The gap in r²SCAN+rVV10 is typically 20 to 30% too narrow, by our tests."], "caution": "Some of these results are doubtful; see the notes after them.", "structure": {"cell": {"a": 14.335, "b": 11.154, "c": 7.217, "beta": 90.31}, "sites": [["Ba", "4e", 0, 0.0982, 0.25], ["Ba", "8f", 0.1232, 0.3716, 0.9581], ["In", "8f", 0.204, 0.1231, 0.5835], ["As", "8f", 0.114, 0.3266, 0.472], ["As", "8f", 0.1568, 0.0874, 0.9343]], "relaxed_in": "r²SCAN+rVV10", "starting_structure": "a calculated one from the Open Quantum Materials Database"}, "values": {"electronic_permittivity": null, "refractive_index": null, "principal_refractive_indices": null, "birefringence": null, "reflectance_below_the_gap": null, "electronic_polarisability_Å3_per_formula_unit": null, "electronic_permittivity_tensor": null, "born_charges_e": null}, "ground_state": {"method": "r²SCAN+rVV10", "program": "dft", "energy_above_hull_meV_per_atom": 0, "magnetic_order": "none"}, "notes_on_the_results": {"notes": ["Those differ slightly, which adds to the error of any difference between the runs, and can by itself fail a check.", "The numbers that follow are only as calculated, and are too unsure to count as results. The response to a field didn't converge with the k-points of our usual mesh, and no finer one was run.", "Electronic permittivity ε∞, with the ions held: 9.13 along b, and from 8.10 to 8.65 in the plane of a and c, with a mean of 8.62. Well below the gap and above the vibrations, the mean gives a refractive index of 2.937, and the birefringence is 0.176.", "Born charges in e, as means over directions: Ba1 +2.66 (principal values +1.92, +2.37 and +3.69), Ba2 +2.75 (principal values +2.31, +2.48 and +3.45), In +2.33 (principal values +1.65, +2.35 and +3.00), As1 −3.22 (principal values −3.62, −3.43 and −2.61), As2 −3.19 (principal values −3.63, −3.32 and −2.62).", "Where the gap without exact exchange is narrow or closed, as it is here, HSE06's electronic permittivity can be far off."]}, "run_times": {"this_property": ["HSE06 single point (18 atoms, 16 k-points): 38 s on 16 vCPUs (AMD EPYC).", "HSE06 DFPT permittivity and Born charges with their ground state (18 atoms, 16 k-points): 52 min on 32 vCPUs (Intel Xeon).", "r²SCAN DFPT permittivity and Born charges with their ground state (18 atoms, 16 k-points): 6.4 min on 16 vCPUs (Intel Xeon).", "r²SCAN DFPT permittivity and Born charges with their ground state (18 atoms, 48 k-points, 150-point k-mesh for the density and further k-points of its own for the field's response): 3.8 min on 16 vCPUs (AMD EPYC).", "Together these used 30 vCPU-hours."]}}